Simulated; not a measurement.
{"series": "Permittivity and gap: perovskite ASnO₃, as a (001) film at −3% biaxial strain", "what_changes": "A", "about": "These values are gathered from the members' own records, and the series may have further members that aren't given here. A pair of members is compared in the methods that have both. The methods disagree on it if two put it in opposite orders, each by more than any stated margin, and it's otherwise too close to tell if one is within that margin. Signs are counted likewise. A percentage is null where the mean size is within the margin. Agreement between methods doesn't show that they're right.", "quantities": [{"quantity": "1000 over the static permittivity normal to the film", "methods_and_checks": ["DFT in VASP at 0 K, in small ordered cells, from structures that the learned potential PET-MAD proposed. Each functional has its own relaxations. A ferroelectric cell's permittivity is that of one frozen domain. So a dopant or strain that makes it more polar can lower it here, and yet raise it at room temperature, by bringing the Curie point nearer. No such permittivity has a check against measurements. Of the checks against measurements that bear on such cells, r²SCAN+rVV10 passed 2 and missed 1, as the members' records say."], "members": [{"member": "Ba", "r²SCAN+rVV10": 46.1, "PBEsol": 42.6, "LDA": 45.5}, {"member": "Sr", "note": "Its own record lists a doubt.", "r²SCAN+rVV10": 60.9, "PBEsol": 56.0, "LDA": 60.2}], "agreement": {"margin": 0.6, "all methods": {"on_each_member's_sign": {"agree": 2, "disagree": 0}, "on_each_pair's_order": {"agree": 1, "disagree": 0}}, "PBEsol against r²SCAN+rVV10": {"on_each_member's_sign": {"agree": 2, "disagree": 0}, "on_each_pair's_order": {"agree": 1, "disagree": 0}, "mean_difference": -4.2, "mean_absolute_difference_as_percent_of_the_mean_size": 7.9, "mean_absolute_difference_in_changes_between_members_as_percent_of_their_mean_size": 9.5}, "LDA against r²SCAN+rVV10": {"on_each_member's_sign": {"agree": 2, "disagree": 0}, "on_each_pair's_order": {"agree": 1, "disagree": 0}, "mean_difference": -0.65, "mean_absolute_difference_as_percent_of_the_mean_size": 1.2, "mean_absolute_difference_in_changes_between_members_as_percent_of_their_mean_size": 0.7}}}, {"quantity": "1000 over the mean static permittivity", "methods_and_checks": ["DFT in VASP at 0 K, in small ordered cells, from structures that the learned potential PET-MAD proposed. Each functional has its own relaxations. A ferroelectric cell's permittivity is that of one frozen domain. So a dopant or strain that makes it more polar can lower it here, and yet raise it at room temperature, by bringing the Curie point nearer. No such permittivity has a check against measurements. Of the checks against measurements that bear on such cells, r²SCAN+rVV10 passed 2 and missed 1, as the members' records say."], "members": [{"member": "Ba", "r²SCAN+rVV10": 59.7, "PBEsol": 54.9, "LDA": 58.1}, {"member": "Sr", "note": "Its own record lists a doubt.", "r²SCAN+rVV10": 65.1, "PBEsol": 57.7, "LDA": 61.4}], "agreement": {"margin": 0.6, "all methods": {"on_each_member's_sign": {"agree": 2, "disagree": 0}, "on_each_pair's_order": {"agree": 1, "disagree": 0}}, "PBEsol against r²SCAN+rVV10": {"on_each_member's_sign": {"agree": 2, "disagree": 0}, "on_each_pair's_order": {"agree": 1, "disagree": 0}, "mean_difference": -6.1, "mean_absolute_difference_as_percent_of_the_mean_size": 9.8, "mean_absolute_difference_in_changes_between_members_as_percent_of_their_mean_size": 48.1}, "LDA against r²SCAN+rVV10": {"on_each_member's_sign": {"agree": 2, "disagree": 0}, "on_each_pair's_order": {"agree": 1, "disagree": 0}, "mean_difference": -2.65, "mean_absolute_difference_as_percent_of_the_mean_size": 4.2, "mean_absolute_difference_in_changes_between_members_as_percent_of_their_mean_size": 38.9}}}, {"quantity": "the permittivity between fields of ±1 MV/cm normal to the film", "methods_and_checks": ["DFT in VASP at 0 K, in small ordered cells, from structures that the learned potential PET-MAD proposed. Each functional has its own relaxations. For such cells it has no check against measurements."], "members": [{"member": "Ba", "r²SCAN+rVV10": 21.7, "PBEsol": 23.5, "LDA": 22.0}, {"member": "Sr", "note": "Its own record lists a doubt.", "r²SCAN+rVV10": 16.4, "PBEsol": 17.9, "LDA": 16.6}], "agreement": {"margin": 0.7, "all methods": {"on_each_member's_sign": {"agree": 2, "disagree": 0}, "on_each_pair's_order": {"agree": 1, "disagree": 0}}, "PBEsol against r²SCAN+rVV10": {"on_each_member's_sign": {"agree": 2, "disagree": 0}, "on_each_pair's_order": {"agree": 1, "disagree": 0}, "mean_difference": 1.65, "mean_absolute_difference_as_percent_of_the_mean_size": 8.7, "mean_absolute_difference_in_changes_between_members_as_percent_of_their_mean_size": 5.7}, "LDA against r²SCAN+rVV10": {"on_each_member's_sign": {"agree": 2, "disagree": 0}, "on_each_pair's_order": {"agree": 1, "disagree": 0}, "mean_difference": 0.25, "mean_absolute_difference_as_percent_of_the_mean_size": 1.3, "mean_absolute_difference_in_changes_between_members_as_percent_of_their_mean_size": 1.9}}}, {"quantity": "the gap, in eV", "methods_and_checks": ["DFT in VASP at 0 K, in small ordered cells, from structures that the learned potential PET-MAD proposed. Each functional has its own relaxations, but for the hybrids and any G₀W₀, which are on the r²SCAN+rVV10 structures. Of the checks against measurements that bear on such cells, HSE06 passed 1 and missed none, as the members' records say."], "members": [{"member": "Ba", "r²SCAN+rVV10": 2.2, "PBEsol": 1.5, "LDA": 1.77, "HSE06": 3.2, "dielectric-dependent hybrid": 3.56}, {"member": "Sr", "note": "Its own record lists a doubt.", "r²SCAN+rVV10": 2.99, "PBEsol": 2.23, "LDA": 2.52, "HSE06": 3.99, "dielectric-dependent hybrid": 4.54}], "agreement": {"margin": 0.02, "all methods": {"on_each_member's_sign": {"agree": 2, "disagree": 0}, "on_each_pair's_order": {"agree": 1, "disagree": 0}}, "PBEsol against r²SCAN+rVV10": {"on_each_member's_sign": {"agree": 2, "disagree": 0}, "on_each_pair's_order": {"agree": 1, "disagree": 0}, "mean_difference": -0.73, "mean_absolute_difference_as_percent_of_the_mean_size": 28.1, "mean_absolute_difference_in_changes_between_members_as_percent_of_their_mean_size": 7.6}, "LDA against r²SCAN+rVV10": {"on_each_member's_sign": {"agree": 2, "disagree": 0}, "on_each_pair's_order": {"agree": 1, "disagree": 0}, "mean_difference": -0.45, "mean_absolute_difference_as_percent_of_the_mean_size": 17.3, "mean_absolute_difference_in_changes_between_members_as_percent_of_their_mean_size": 5.1}, "HSE06 against r²SCAN+rVV10": {"on_each_member's_sign": {"agree": 2, "disagree": 0}, "on_each_pair's_order": {"agree": 1, "disagree": 0}, "mean_difference": 1.0, "mean_absolute_difference_as_percent_of_the_mean_size": 38.5, "mean_absolute_difference_in_changes_between_members_as_percent_of_their_mean_size": 0.0}, "dielectric-dependent hybrid against r²SCAN+rVV10": {"on_each_member's_sign": {"agree": 2, "disagree": 0}, "on_each_pair's_order": {"agree": 1, "disagree": 0}, "mean_difference": 1.45, "mean_absolute_difference_as_percent_of_the_mean_size": 56.1, "mean_absolute_difference_in_changes_between_members_as_percent_of_their_mean_size": 24.1}}}]}